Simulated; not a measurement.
{"formula": "TiCuAl", "space_group": "P-62m", "property": "orbital make-up of the electronic states", "method": {"name": "r²SCAN, with Löwdin's projections of the states", "program": "our DFT code", "known_error": "In our tests on 61 crystals, our DFT code and VASP agreed within 0.05 eV on a centre and 1 point on a share nine times in ten, but another choice of orbitals often changes a share by 10 to 60% of itself, and typically moves a centre by 0.1 eV, or by 0.3 for an early metal's d and 0.7 for a metal's p."}, "notes": ["Our DFT code projects the states on free atoms' orbitals, made orthogonal by Löwdin's method, and our own script averages over energy, so counts and shares are approximate.", "A shell's centre is the mean energy of the middle 80% of its filled states, over all its element's atoms, and its marks are the means around their 10% and 90% points. Its count includes its share of the bonds, so a formally empty shell has one too.", "Energies are from the Fermi level, and states are counted down to −12 eV, or −17 for Ti 3d and Al 3p. A shell may have gaps between its marks, so its centre is a mean and needn't be a level. Weight in a distant band can pull a mark far out, and the centre too.", "Densities of states are of both spins, and are converged to about 5%, except beside narrow peaks and in dips. Those at the Fermi level are averaged over about 0.1 eV, so beside a steep edge they take in its tail.", "The rest of the states lies in shells that aren't named, such as most elements' outer s, or in no orbital, as between the atoms. Most metals' empty p shells aren't projected on, so their neighbours' counts and shares take in part of that weight."], "structure": {"cell": {"a": 7.025, "c": 3.041}, "sites": [["Ti", "3f", 0.3878, 0, 0], ["Cu", "1a", 0, 0, 0], ["Cu", "2d", "1/3", "2/3", 0.5], ["Al", "3g", 0.7259, 0, 0.5]], "relaxed_in": "r²SCAN", "starting_structure": "a calculated one from the Alexandria database"}, "values": {"filled_shells": {"Ti 3d": {"electrons_per_atom": 3.0, "centre_eV": -1.7, "lower_mark_eV": -4.7, "upper_mark_eV": -0.2}, "Cu 3d": {"electrons_per_atom": 9.6, "centre_eV": -3.87, "lower_mark_eV": -4.7, "upper_mark_eV": -2.8}, "Al 3p": {"electrons_per_atom": 2.6, "centre_eV": -3.26, "lower_mark_eV": -6.7, "upper_mark_eV": -0.9}}, "states_at_the_fermi_level_per_eV_per_atom": 0.69, "mean_states_per_eV_per_atom_in_ranges_from_the_fermi_level": {"−1.5 to 0 eV": 0.63, "−0.3 to 0 eV": 0.72, "0 to 0.3 eV": 0.66, "0 to 1.5 eV": 0.84}, "shares_at_the_fermi_level_percent": {"Ti 3d": 73, "Al 3p": 9, "Cu 3d": 9, "the rest": 9}, "states_at_the_fermi_level_per_eV_per_atom_of_its_element": {"Ti 3d": 1.5, "Cu 3d": 0.18, "Al 3p": 0.18}}, "ground_state": {"method": "r²SCAN", "program": "our DFT code", "energy_above_hull_meV_per_atom": 64, "magnetic_order": "none"}, "notes_on_the_results": {"notes": ["Within 1.5 eV of the Fermi level the density of states, per eV and atom and averaged over about 0.1 eV, is highest (1.23) at +1.00 eV. Within 1.5 eV of the Fermi level it is lowest (0.34) at −0.75 eV.", "The remaining notes are on the crystal's structure and ground state.", "The crystal lies 64 meV per atom above another structure of this formula, one from our own calculations in space group Cmcm."]}, "run_times": {"this_property": ["Our DFT code, r²SCAN single point with density of states (9 atoms, 432 k-points, 2,662-point k-mesh for the density of states): 33 s on 16 vCPUs (Intel Xeon)."]}}